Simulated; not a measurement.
{"formula": "CrRh", "space_group": "C2/m", "property": "magnetic ground state among collinear orders", "method": {"name": "r²SCAN", "program": "dft", "known_error": "On metals of V to Ni other than oxides and halides in our tests, it told rightly whether a magnet has a net moment or is an antiferromagnet in 82 of 96, made strong magnets' net moments 14% too large on average, and gave moments to 13 of 22 that have no magnetic order. Its competing phases and elements may have used any of our builds. Put on one zero, their energies agreed within 0.13 meV per atom in nine of ten, but about one magnetic run in fifty ended in another state."}, "notes": ["The moments are spins alone, and a site's is that within a sphere whose radius is about 0.4 of its atom's shortest bond.", "r²SCAN puts the magnetic metals Cr, Fe and Co too low in energy beside many of their compounds, so one that has been made can seem unstable, most of all where that element is among its competing phases.", "Plain r²SCAN's moments in the antiferromagnetic metals that we tested were about right where the measured ones are large, but 1 to 2 μB too high where those are about 2 μB or less. Plain r²SCAN also gives moments, small or large, to many metals that have no magnetic order.", "r²SCAN's large moments on Cr made several metals' volumes over 5% too large in our tests."], "caution": "Some of these results are doubtful; see the notes after them.", "structure": {"cell": {"a": 9.741, "b": 2.713, "c": 4.635, "beta": 117.26}, "sites": [["Cr", "4i", 0.1226, 0, 0.2861], ["Rh", "4i", 0.3728, 0, 0.21]], "relaxed_in": "r²SCAN", "starting_structure": "a calculated one from the Alexandria database"}, "values": {"magnetic_order": "antiferromagnetic", "kind_of_order_is_decided_in_this_method": true, "net_moment_μB_per_formula_unit": 0.0, "site_moments_μB": {"Cr": [2.89, -2.89], "Rh": [0.13, -0.13]}, "list_of_orders": [{"order": "the ground state's order (spins opposed in all of the Cr–Cr pairs at 2.62 Å, all at 2.71 Å and none at 3.68 Å)", "energy_meV_per_magnetic_atom": -490}, {"order": "spins opposed in all of the Cr–Cr pairs at 2.62 Å, none at 2.71 Å and all at 3.68 Å", "energy_meV_per_magnetic_atom": -386}, {"order": "spins opposed in all of the Cr–Cr pairs at 2.62 Å, all at 2.71 Å and all at 3.68 Å", "energy_meV_per_magnetic_atom": -384}, {"order": "spins opposed in none of the Cr–Cr pairs at 2.62 Å, all at 2.71 Å and all at 3.68 Å", "energy_meV_per_magnetic_atom": -365}, {"order": "parallel spins", "energy_meV_per_magnetic_atom": 0}]}, "ground_state": {"method": "r²SCAN", "program": "dft", "energy_above_hull_meV_per_atom": 38}, "notes_on_the_results": {"notes": ["By their coarse meshes of k-points, the list's energies can be several meV off.", "The crystal lies 38 meV per atom above another structure of this formula, one built by analogy with a form of MoRh, in space group Pmma.", "Spins are opposed in all of the Cr–Cr pairs at 2.63 Å and in 3/4 at 2.72 Å. The spins form alternating (111) layers, 2.1 Å apart.", "This is the lowest state found from 33 collinear starts. The list's distances and energies, per Cr, are from rougher runs with fewer k-points, on one structure close to the final one. With the two compared states relaxed and with the full k-points, this state lies 374 meV per Cr below parallel spins. The list leaves out further states, from −292 up.", "Parallel spins gain 42 meV per Cr over the state without moments, to which they first led, when they are relaxed from the opposed order's symmetrised structure and larger moments. That shifts atoms by up to 0.26 Å, and the gain includes any tilts or other moves that come with it. The comparison of the orders is with that state.", "In its magnetic order, a distortion strains the crystal by up to 0.6% and shifts atoms by up to 0.06 Å, which is averaged out in the structure that is given."]}}